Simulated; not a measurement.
{"material": "amorphous In₅₉Sn₄₁ oxide", "nominal_atomic_percent": {"In": 21.81, "O": 63.03, "Sn": 15.16}, "how_its_cells_were_made": "The learned potential PET-MAD-S 1.6 cooled 6 melts of about 100 atoms (starting temperature 3400 to 4000 K) at 79 to 250 K/ps, with its pressure corrected to DFT's, to 45% of their starting temperature, and then to 300 K in a few ps. VASP, in r²SCAN+rVV10 without spin, then relaxed each glass's atoms and volume at 0 K. Springs kept the hot anions from pairing. So fast a quench leaves more disorder than a real glass has, and the composition may really crystallise or unmix.", "cell": "Number 6 of 6. One cell's values scatter about the glass's.", "atoms_in_the_cell": {"In": 22, "O": 63, "Sn": 15}, "structure": {"method": "A learned potential's quench, last relaxed in r²SCAN+rVV10 by our DFT code.", "cubic_cell_side_angstrom": 10.952, "positions_angstrom": {"In": [[0.6, 8.71, 0.09], [2.51, 2.99, 2.31], [5.32, 2.06, 3.4], [2.64, 7.6, 2.58], [4.87, 7.36, 9.54], [7.89, 0.27, 3.77], [7.46, 7.8, 3.75], [10.8, 3.49, 0.29], [9.55, 0.94, 6.98], [1.66, 0.84, 10.27], [2.21, 0.53, 5.72], [5.17, 9.67, 5.67], [0.84, 3.57, 7.94], [8.07, 7.61, 0.31], [3.06, 10.68, 2.77], [10.73, 6.92, 5.54], [0.09, 0.22, 2.22], [7.8, 9.77, 8.4], [8.75, 0.38, 10.93], [2.74, 6.99, 7.17], [8.46, 3.58, 2.28], [5.21, 1.79, 0.19]], "O": [[3.3, 9.93, 4.7], [9.85, 4.97, 1.58], [4.01, 8.79, 7.34], [1.49, 6.86, 0.91], [9.93, 7.93, 1.23], [0.54, 5.67, 7.12], [9.37, 1.1, 4.9], [1.16, 8.24, 6.44], [4.69, 6.17, 7.73], [1.44, 9.39, 2.08], [10.48, 2.43, 2.3], [4.66, 9.31, 10.25], [4.83, 3.87, 4.32], [7.26, 2.06, 2.86], [6.61, 5.13, 8.66], [1.46, 3.81, 3.99], [4.21, 8.88, 2.21], [4.68, 3.29, 6.89], [8.67, 5.98, 10.1], [9.23, 4.0, 4.33], [6.87, 5.05, 5.81], [10.91, 10.75, 0.06], [3.32, 1.85, 4.03], [0.32, 5.06, 9.74], [6.61, 5.92, 3.05], [5.85, 7.44, 5.4], [9.1, 4.2, 8.24], [3.72, 1.01, 9.87], [3.82, 0.63, 7.06], [7.59, 2.26, 6.78], [9.03, 10.89, 2.06], [5.83, 0.81, 5.06], [6.61, 0.26, 0.07], [4.58, 3.28, 1.61], [7.01, 4.35, 0.81], [8.84, 2.72, 0.04], [3.99, 5.98, 2.72], [10.8, 7.95, 9.16], [8.89, 6.57, 6.91], [1.91, 9.9, 9.23], [8.42, 9.32, 10.28], [4.3, 5.28, 10.56], [1.8, 4.08, 0.76], [4.89, 0.45, 1.98], [2.04, 1.13, 1.44], [6.67, 8.0, 8.42], [10.36, 2.94, 6.42], [0.49, 2.33, 9.57], [2.69, 7.15, 9.31], [8.7, 0.71, 8.83], [0.68, 0.3, 7.16], [7.21, 8.82, 1.96], [9.39, 7.07, 3.95], [1.08, 6.8, 3.77], [2.72, 4.29, 8.75], [0.91, 0.8, 4.09], [7.16, 9.56, 4.77], [3.32, 5.7, 5.51], [6.01, 10.7, 7.75], [5.99, 7.11, 0.36], [5.96, 2.85, 9.48], [9.46, 9.61, 7.09], [1.96, 2.59, 6.45]], "Sn": [[3.09, 3.66, 5.32], [6.76, 6.53, 7.15], [5.72, 1.58, 6.91], [10.0, 6.13, 8.6], [8.52, 3.93, 6.25], [2.21, 5.52, 10.38], [4.72, 4.29, 8.64], [5.66, 9.67, 1.05], [3.96, 10.34, 8.65], [0.37, 9.42, 7.85], [5.4, 5.38, 1.35], [10.77, 2.55, 4.36], [5.16, 5.78, 4.49], [7.78, 4.05, 9.87], [10.65, 6.54, 2.38]]}}, "density": {"method": "The volume that VASP's r²SCAN+rVV10 gave after the learned potential's quench.", "known_error": "It was 4% from the measured density (root mean square) in 45 oxide glasses and dense films.", "g_per_cm3": 6.72}, "thermal_conductivity": {"method": "Calculated by the harmonic theory of Allen and Feldman, in r²SCAN+rVV10 without spin, by our plane-wave PAW DFT code. That relaxed the cell's atoms again at its volume, to 0.003 eV/Å, and found its force constants by perturbation theory, at 500 eV and Γ. They were interpolated to 4×4×4 wavevectors, with the long-ranged forces of the Born charges. A mode's diffusivity sums its couplings to the others by the heat flux, and we gave that sum's delta function a Gaussian's standard deviation of 1 meV, which is four spacings of the lower half of the modes. The modes have Bose–Einstein statistics, and the structure is frozen at every temperature. Anharmonicity, the long free paths of sound waves, any electrons' heat and a film's interfaces are left out.", "known_error": "It usually reads low, and it failed its check on films. For about 55 bulk oxide glasses at room temperature, it gave a median 0.8 of the measured value, and 0.65 to 1.1 for eight in ten. About a quarter of those were measured as diffusivities, which we multiplied by our own heat capacities. For 19 oxide and nitride films the median was 0.8 too, but that range was 0.5 to 1.6, and it predicted the changes between one laboratory's films no better than assuming none. In–Zn and In–Ga–Zn oxides read 0.45 to 0.75, and no oxide of Hf or Zr could be checked. Other temperatures are nearly unchecked, and the cold values can be much lower still, as Si₃N₄'s was at 100 K.", "at_300_k_w_per_m_k": 0.795, "along_x_y_and_z_at_300_k_w_per_m_k": [0.858, 0.702, 0.826], "by_temperature_w_per_m_k": {"100 K": 0.443, "150 K": 0.584, "200 K": 0.682, "250 K": 0.749, "300 K": 0.795, "400 K": 0.852, "500 K": 0.882, "600 K": 0.9}}, "dielectric_response": {"method": "Perturbation theory in r²SCAN+rVV10 by our DFT code, on a shifted 2×2×2 mesh, with the ions' part from the harmonic modes at Γ. One soft mode can dominate that part in a cell.", "known_error": "These weren't themselves checked against measurements. In 356 oxide cells both constants were a median 2% above those of a method in VASP, whose static constant erred by about 25% against measured oxides. That one was 1.6 to 1.8 times too high for five of nine films with much La or Zr, and only 0.4 to 0.6 of the four highest measured constants, those of Nb₂O₅, SrTa₂O₆, LaLuO₃ and a bismuth borate.", "electronic_dielectric_constant": 4.45, "static_dielectric_constant": 16.5, "mean_born_charges_e": {"In": 3.32, "O": -2.11, "Sn": 4.01}}, "notes_on_the_results": {"remarks": ["3 of the 6 melts showed Bragg peaks at first, and ended amorphous only when cooled again, faster."]}, "run_times": ["r²SCAN+rVV10 relaxation, perturbation theory with a field and Allen–Feldman sums in our DFT code (100 atoms): 682 s on 16 vCPUs (AMD EPYC)."]}